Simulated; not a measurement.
{"formula": "K2PbSnSb2", "space_group": "P3m1", "property": "orbital make-up of the electronic states", "method": {"name": "r²SCAN+rVV10, with Löwdin's projections of the states", "program": "our DFT code", "known_error": "In our tests on 61 crystals, our DFT code and VASP agreed within 0.05 eV on a centre and 1 point on a share nine times in ten, but another choice of orbitals often changes a share by 10 to 60% of itself, and typically moves a centre by 0.1 eV, or by 0.3 for an early metal's d and 0.7 for a metal's p."}, "notes": ["Our DFT code projects the states on free atoms' orbitals, made orthogonal by Löwdin's method, and our own script averages over energy, so counts and shares are approximate.", "A shell's centre is the mean energy of the middle 80% of its filled states, over all its element's atoms, and its marks are the means around their 10% and 90% points. Its count includes its share of the bonds, so a formally empty shell has one too.", "Energies are from the valence-band top, and states are counted down to −17 eV. A shell may have gaps between its marks, so its centre is a mean and needn't be a level. Weight in a distant band can pull a mark far out, and the centre too.", "The shares of the highest filled and the lowest empty state are means over any states that are degenerate with them. Those within 0.3 eV can differ, since a flatter band nearby can outweigh that state.", "The rest of the states lies in shells that aren't named, such as most elements' outer s, or in no orbital, as between the atoms. Most metals' empty p shells aren't projected on, so their neighbours' counts and shares take in part of that weight.", "These states are calculated without spin–orbit coupling, which would split Pb 6p, Sb 5p and Sn 5p, and could mix or swap the make-up of the band edges.", "The remaining notes are on the crystal's structure and ground state.", "Without spin–orbit coupling, the gap in r²SCAN+rVV10 of a compound of Pb, Bi or Po can be far wider than the real one, as it is in PbTe and Bi₂Te₃."], "structure": {"cell": {"a": 5.586, "c": 7.232}, "sites": [["K", "1a", 0, 0, 0], ["K", "1a", 0, 0, 0.4946], ["Pb", "1b", "1/3", "2/3", 0.7117], ["Sn", "1c", "2/3", "1/3", 0.2102], ["Sb", "1b", "1/3", "2/3", 0.2707], ["Sb", "1c", "2/3", "1/3", 0.7869]], "relaxed_in": "r²SCAN+rVV10", "starting_structure": "a calculated one from the Open Quantum Materials Database"}, "values": {"filled_shells": {"K 3p": {"electrons_per_atom": 6.0, "centre_eV": -15.48, "lower_mark_eV": -15.7, "upper_mark_eV": -15.4}, "Pb 6s": {"electrons_per_atom": 1.9, "centre_eV": -8.73, "lower_mark_eV": -10.5, "upper_mark_eV": -3.7}, "Pb 6p": {"electrons_per_atom": 2.3, "centre_eV": -2.94, "lower_mark_eV": null, "upper_mark_eV": -1.3}, "Sn 5s": {"electrons_per_atom": 1.8, "centre_eV": -6.92, "lower_mark_eV": -9.6, "upper_mark_eV": -1.9}, "Sn 5p": {"electrons_per_atom": 2.4, "centre_eV": -2.85, "lower_mark_eV": null, "upper_mark_eV": -1.1}, "Sb 5s": {"electrons_per_atom": 1.7, "centre_eV": -9.19, "lower_mark_eV": -10.5, "upper_mark_eV": -5.3}, "Sb 5p": {"electrons_per_atom": 3.7, "centre_eV": -2.44, "lower_mark_eV": -5.4, "upper_mark_eV": -0.9}}, "shares_within_0.3_eV_of_the_valence_band_top_percent": {"Sb 5p": 63, "Sn 5s": 13, "Sn 5p": 8, "Pb 6p": 6, "Sb 5s": 3, "Pb 6s": 2, "the rest": 6}, "shares_within_0.3_eV_of_the_conduction_band_bottom_percent": {"Sn 5p": 29, "Pb 6p": 26, "Sb 5p": 21, "Sb 5s": 6, "Sn 5s": 2, "Pb 6s": 1, "the rest": 15}, "shares_of_the_highest_filled_state_percent": {"Sb 5p": 65, "Sn 5s": 17, "Pb 6p": 10, "Sn 5p": 2, "Sb 5s": 2, "the rest": 5}, "shares_of_the_lowest_empty_state_percent": {"Sn 5p": 29, "Pb 6p": 27, "Sb 5p": 18, "Sb 5s": 6, "Sn 5s": 2, "Pb 6s": 1, "the rest": 16}}, "ground_state": {"method": "r²SCAN+rVV10", "program": "our DFT code", "energy_above_hull_meV_per_atom": 93, "magnetic_order": "none"}, "notes_on_the_results": {"notes": ["Part of Pb 6p lies far down, among the s bands, which pull its lower mark down to −7.7 eV, so that isn't given as a value.", "Part of Sn 5p lies far down, among the s bands, which pull its lower mark down to −7.5 eV, so that isn't given as a value.", "The highest energy at which K 3p holds most of the states is −15.33 eV, and the next band begins 4.10 eV above that.", "The remaining notes are on the crystal's structure and ground state.", "Spin–orbit coupling takes the ground state's density of states at the Fermi level from 0.00 to 0.13 per eV per atom."]}, "run_times": {"this_property": ["Our DFT code, r²SCAN+rVV10 single point with density of states (6 atoms, 144 k-points, 1,152-point k-mesh for the density of states): 31 s on 16 vCPUs (Intel Xeon)."]}}